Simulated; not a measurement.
{"formula": "Tb2Co(SO4)2(TeO3)2", "space_group": "P-1", "property": "orbital make-up of the electronic states", "method": {"name": "r²SCAN+U (U = 2.3 eV on Co), with Löwdin's projections of the states", "program": "our DFT code", "known_error": "In our tests on eleven compounds of Cr to Ni, VASP's U, which acts on other orbitals than our DFT code's, gave the d states 1 to 9 points more of the valence edge, in one made the lowest empty state another band's, and moved the d states' centre up by up to 0.4 eV and the anion's p down by up to 0.6 in the five where those were compared, while another choice of orbitals often changes a share by 10 to 60% of itself."}, "notes": ["Our DFT code projects the states on free atoms' orbitals, made orthogonal by Löwdin's method, and our own script averages over energy, so counts and shares are approximate.", "A shell's centre is the mean energy of the middle 80% of its filled states, over all its element's atoms, and its marks are the means around their 10% and 90% points. Its count includes its share of the bonds, so a formally empty shell has one too.", "What a shell has below the lowest energy that is counted, as in the 2s bands of N, O and F, is left out, so its count can be short.", "Energies are from the valence-band top, and states are counted down to −12 eV, or −17 for Te 5s. A shell may have gaps between its marks, so its centre is a mean and needn't be a level. Weight in a distant band can pull a mark far out, and the centre too.", "The U lowers the filled states of the shell that it acts on and raises the empty ones, so these figures depend on its size.", "The shares of the highest filled and the lowest empty state are means over any states that are degenerate with them. Those within 0.3 eV can differ, since a flatter band nearby can outweigh that state.", "The rest of the states lies in shells that aren't named, such as most elements' outer s, or in no orbital, as between the atoms. Most metals' empty p shells aren't projected on, so their neighbours' counts and shares take in part of that weight.", "The d shell of Tb is wide enough to take in part of the neighbours' states, so its weight in the filled states can be too high.", "These states are calculated without spin–orbit coupling, which would split Te 5p.", "The remaining notes are on the crystal's structure and ground state.", "Tb is calculated as trivalent, with its 4f electrons held in the core, so their moment and levels are left out. Its PAW file is pslibrary's, regenerated with an added f projector that was set by agreement with VASP.", "Tb's filled 4f level can really lie above the anions' bands, and narrow the gap greatly.", "VASP's runs for spin–orbit coupling didn't start from the ground state's filling of the orbitals, and with a U they may have ended in others.", "In our tests on oxides, the gap in r²SCAN with a U missed measured ones by 0.5 eV on average, and was about as often too wide as too narrow.", "The ground state's values with spin–orbit coupling are our DFT code's without it, plus the changes that VASP finds in r²SCAN+U, since our DFT code can't add it with our PAW files that hold 4f electrons in the core.", "r²SCAN+U can choose the wrong magnetic order, or give one to a crystal that really has none."], "caution": "The crystal's structure or ground state is in some doubt; see the notes after the results.", "values": {"filled_shells": {"Tb 5d": {"electrons_per_atom": 1.1, "centre_eV": -4.12, "lower_mark_eV": -8.0, "upper_mark_eV": -1.7}, "Co 3d": {"electrons_per_atom": 7.2, "centre_eV": -2.27, "lower_mark_eV": -5.1, "upper_mark_eV": -0.1}, "Te 5s": {"electrons_per_atom": 1.3, "centre_eV": -8.33, "lower_mark_eV": -10.1, "upper_mark_eV": -1.5}, "Te 5p": {"electrons_per_atom": 1.9, "centre_eV": -4.42, "lower_mark_eV": -5.9, "upper_mark_eV": -1.5}, "S 3p": {"electrons_per_atom": 1.2, "centre_eV": -7.17, "lower_mark_eV": -7.8, "upper_mark_eV": -4.9}, "O 2p": {"electrons_per_atom": 4.9, "centre_eV": -3.42, "lower_mark_eV": -7.3, "upper_mark_eV": -1.3}}, "shares_within_0.3_eV_of_the_valence_band_top_percent": {"Co 3d": 61, "O 2p": 34, "Te 5p": 1, "Tb 5d": 1, "the rest": 2}, "shares_within_0.3_eV_of_the_conduction_band_bottom_percent": {"Co 3d": 91, "Te 5p": 3, "O 2p": 3, "Tb 5d": 1, "the rest": 2}, "shares_of_the_highest_filled_state_percent": {"Co 3d": 65, "O 2p": 30, "Te 5p": 2, "Tb 5d": 1, "the rest": 1}, "shares_of_the_lowest_empty_state_percent": {"Co 3d": 87, "Te 5p": 8, "O 2p": 2, "Tb 5d": 1, "the rest": 3}, "other_spins_edge_below_the_valence_band_top_eV": 0.05, "other_spins_edge_above_the_conduction_band_bottom_eV": 0.37, "top_and_bottom_have_opposite_spins": false}, "structure": {"cell": {"a": 5.269, "b": 7.822, "c": 8.103, "alpha": 64.55, "beta": 72.84, "gamma": 85.87}, "sites": [["Tb", "2i", 0.0797, 0.251, 0.5181], ["Co", "1a", 0, 0, 0], ["Te", "2i", 0.4846, 0.727, 0.161], ["S", "2i", 0.2336, 0.7542, 0.7496], ["O", "2i", 0.0962, 0.593, 0.7558], ["O", "2i", 0.1288, 0.7745, 0.9292], ["O", "2i", 0.1785, 0.924, 0.5868], ["O", "2i", 0.2511, 0.5608, 0.3955], ["O", "2i", 0.2524, 0.9222, 0.1687], ["O", "2i", 0.2764, 0.1938, 0.7498], ["O", "2i", 0.4784, 0.2694, 0.2858]], "relaxed_in": "r²SCAN+U (U = 2.3 eV on Co)", "starting_structure": "a calculated one from the Materials Project"}, "ground_state": {"method": "r²SCAN+U", "program": "our DFT code", "energy_above_hull_meV_per_atom": 0, "magnetic_order_without_4f_moments": "ferromagnetic", "kind_of_order_is_decided_in_this_method": false}, "notes_on_the_results": {"notes": ["The remaining notes are on the crystal's structure and ground state.", "The magnetic order is undecided, since the lowest states are too close to rank with confidence.", "The gap depends on the order: in r²SCAN+U and on the same k-points, another state, with opposed spins and no net moment, has a gap that is 0.06 eV wider.", "The electrons with a U may settle in several states, and this is the lowest that a search found in this cell."]}, "run_times": {"this_property": ["Our DFT code, r²SCAN+U single point with density of states (21 atoms, 80 k-points, 704-point k-mesh for the density of states, spin-polarised): 2.4 min on 16 vCPUs (AMD EPYC)."]}}